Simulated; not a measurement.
{"formula": "FeCo7", "space_group": "Im-3m", "property": "magnetic ground state among collinear orders", "method": {"name": "r²SCAN", "program": "dft", "known_error": "On metals of V to Ni other than oxides and halides in our tests, it told rightly whether a magnet has a net moment or is an antiferromagnet in 82 of 96, made strong magnets' net moments 14% too large on average, and gave moments to 13 of 22 that have no magnetic order. Its competing phases and elements may have used any of our builds. Put on one zero, their energies agreed within 0.13 meV per atom in nine of ten, but about one magnetic run in fifty ended in another state."}, "notes": ["The moments are spins alone, and a site's is that within a sphere whose radius is about 0.4 of its atom's shortest bond.", "A label such as Co1 counts that element's sites, in the structure's order.", "Moments that are too large can reverse the polarisation's sign, as they do in iron.", "r²SCAN puts the magnetic metals Cr, Fe and Co too low in energy beside many of their compounds, so one that has been made can seem unstable, most of all where that element is among its competing phases.", "In our tests r²SCAN made most magnetic metals' net moments too large, a few by over half. A weak moment can be several times too large, and even a large one may not be real."], "caution": "Some of these results are doubtful; see the notes after them.", "values": {"magnetic_order": "ferromagnetic", "kind_of_order_is_decided_in_this_method": true, "net_moment_μB_per_formula_unit": 16.3, "magnetisation_T": 2.15, "site_moments_μB": {"Fe": 3.0, "Co1": 2.05, "Co2": 2.02}, "spin_polarisation_at_fermi_level_percent": -69, "list_of_orders": [{"order": "parallel spins", "energy_meV_per_magnetic_atom": 0}, {"order": "spins opposed in 1/4 of the Co2–Fe pairs at 2.43 Å, 1/3 of the Co1–Fe pairs at 2.81 Å and 1/3 of the Co2–Co2 pairs at 2.81 Å", "energy_meV_per_magnetic_atom": 210}, {"order": "Co opposed to Fe (spins opposed in all of the Co2–Fe pairs at 2.43 Å, all of the Co1–Fe pairs at 2.81 Å and none of the Co2–Co2 pairs at 2.81 Å) (1.0 μB on Fe)", "energy_meV_per_magnetic_atom": 220}]}, "structure": {"cell": {"a": 5.615}, "sites": [["Fe", "2a", 0, 0, 0], ["Co", "6b", 0, 0.5, 0.5], ["Co", "8c", 0.25, 0.25, 0.25]], "relaxed_in": "r²SCAN", "starting_structure": "a calculated one from the Alexandria database"}, "ground_state": {"method": "r²SCAN", "program": "dft", "energy_above_hull_meV_per_atom": 4}, "notes_on_the_results": {"notes": ["By their coarse meshes of k-points, the list's energies can be several meV off.", "The polarisation is averaged over about 0.1 eV, and is negative since it favours the minority spin.", "This is the lowest state found from 12 collinear starts. The list's distances and energies, per Fe or Co atom, are from rougher runs with fewer k-points, on the structure relaxed from parallel spins. With the two compared states relaxed and with the full k-points, the best other state lies 187 meV per Fe or Co atom higher. The list leaves out further states, from +323 up."]}}